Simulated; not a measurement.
{"material": "amorphous Ti₉₁Ge₉ oxide", "family": "optical oxide films and glasses", "design": {"base": "Ti", "second": "Ge", "second_percent": 9, "third": null, "third_percent": 0, "fourth": null, "fourth_percent": 0}, "nominal_atomic_percent": {"Ge": 3.0, "O": 66.67, "Ti": 30.33}, "method": "One cell of this glass, which learned potentials quenched from the melt and DFT then relaxed. One cell's values scatter about the glass's. Springs kept the hot anions from pairing. So fast a quench leaves more disorder than a real glass has, and the composition may really crystallise or unmix. VASP then calculated the cells in r²SCAN+rVV10 at one k-point, without spin. A cell counts as relaxed if no force is over 0.15 eV/Å. A learned potential proposes how the ions follow a strain or a field, and directions in which it slides are pinned. That can leave one cell's modulus a fifth too high. The moduli are Voigt's averages, an upper bound. Neighbours are counted within 1.32 times the cation's usual distance to its three nearest anions, and their means are over the cations. The mean bond length averages each kind of bond's median. The formation energy is from the elements' crystals and molecules, whose runs had their own cutoff and k-meshes, with no correction. The electrons' responses are plain r²SCAN's. The spectrum is of independent electrons on a finer mesh, with the empty bands raised by HSE06's shift. Tauc's line is fitted where α is 30,000 to 200,000 per cm, and no gap is given where it ends well below the cells' lowest transitions. The index is at 633 nm, from ε∞ in a finite field, with that spectrum's dispersion.", "check_against_measurements": {"summary": "Against measurements on dense films and bulk glasses of oxides and oxynitrides, this method's mean error, and its root-mean-square error in a change, were: density 1% low and 5% (45 cases); Young's modulus 18% low and 21% (29 cases); index 1% high and 3% (34 cases); dielectric constant κ 3% low and 37% (76 cases); Tauc gap 13% low and 23% (31 cases, and 1 with no value). Over amorphous materials of all sorts, they were 1% high and 2% for 50 bond lengths, and 1% high and 13% for 53 coordination numbers. No formation energy or thermal conductivity was compared.", "properties": {"density": {"bar": "met", "least_change_taken_as_resolved": "12%"}, "Young's modulus": {"bar": "missed, with an error in a change of 21% (23% among films), against a bar of 11% and 64% for predicting no change", "least_change_taken_as_resolved": "26%"}, "refractive index": {"bar": "missed, with an error in a change of 4.1% among films, against a bar of 3.5% and 19% for predicting no change", "least_change_taken_as_resolved": "7%"}, "dielectric constant κ": {"bar": "missed, with an error in a change of 37% (45% among films), against a bar of 15% and 90% for predicting no change", "least_change_taken_as_resolved": "57%"}, "Tauc gap": {"bar": "missed, with an error in a change of 23%, against a bar of 9% and 39% for predicting no change", "least_change_taken_as_resolved": "26%"}, "mean bond length": {"bar": "missed, with an error in a change of 2.7% among films, against a bar of 2% and 22% for predicting no change", "least_change_taken_as_resolved": "4%"}, "mean coordination number": {"bar": "missed, with an error in a change of 13% (15% among films), against a bar of 10% and 69% for predicting no change", "least_change_taken_as_resolved": "17%"}}}, "atoms_in_the_cell": {"Ge": 3, "O": 66, "Ti": 30}, "density_g_per_cm3": 3.995, "youngs_modulus_gpa": 131.324, "mean_coordination": 5.606, "mean_bond_length_angstrom": 1.92, "formation_energy_ev_per_atom": -3.15, "static_dielectric_constant": 29.016, "refractive_index": 2.378, "tauc_gap_ev": 4.084, "bulk_modulus_gpa": 94.841, "shear_modulus_gpa": 51.734, "electronic_dielectric_constant": 5.317, "hse06_gap_between_levels_at_gamma_ev": 4.078, "failures": [], "structure_from_the_learned_potential": {"cubic_cell_side_angstrom": 10.391, "positions_angstrom": {"Ge": [[2.954, 9.782, 7.16], [0.955, 9.554, 1.322], [0.292, 9.847, 8.989]], "O": [[5.146, 5.277, 5.364], [1.826, 3.294, 1.083], [9.376, 1.375, 4.72], [0.674, 5.726, 10.179], [3.155, 8.639, 8.443], [5.035, 7.075, 7.679], [1.108, 6.971, 4.287], [6.1, 6.043, 2.298], [7.55, 8.248, 7.459], [3.129, 6.964, 0.97], [5.966, 7.875, 5.261], [8.447, 3.471, 5.972], [1.456, 0.526, 4.89], [9.209, 9.345, 5.367], [7.49, 6.018, 6.403], [5.604, 0.232, 8.06], [2.345, 2.483, 3.66], [9.303, 10.33, 7.797], [7.08, 4.243, 4.174], [0.532, 4.797, 7.677], [3.693, 1.207, 9.603], [3.747, 8.92, 5.876], [7.654, 8.032, 1.212], [7.285, 9.976, 9.622], [0.231, 8.05, 8.865], [3.695, 1.344, 1.853], [5.8, 2.603, 6.42], [1.87, 3.225, 9.035], [4.858, 8.891, 10.321], [9.951, 6.872, 6.581], [8.873, 9.682, 2.677], [4.079, 4.246, 0.578], [1.798, 9.842, 10.179], [2.605, 6.127, 6.431], [9.753, 9.72, 0.229], [3.705, 7.207, 3.975], [6.38, 9.826, 3.507], [1.149, 0.855, 1.835], [6.921, 0.014, 5.894], [9.547, 3.542, 2.711], [1.35, 5.522, 2.122], [0.4, 2.068, 6.756], [8.943, 5.919, 1.617], [7.077, 4.295, 0.431], [1.204, 9.861, 7.296], [7.274, 1.717, 3.554], [9.692, 3.674, 10.216], [8.407, 1.521, 0.888], [3.574, 4.832, 3.147], [0.526, 4.234, 4.933], [3.42, 1.043, 6.902], [8.5, 7.168, 4.039], [5.761, 6.288, 9.902], [8.349, 6.371, 9.256], [4.233, 3.704, 8.315], [6.13, 0.477, 1.251], [2.364, 9.168, 2.603], [5.239, 3.067, 2.817], [8.604, 2.419, 8.425], [2.752, 3.53, 6.251], [4.269, 0.481, 4.119], [3.008, 5.878, 9.07], [6.544, 4.625, 8.086], [0.424, 7.959, 1.875], [6.055, 2.382, 9.524], [0.549, 1.301, 9.307]], "Ti": [[2.537, 0.559, 3.287], [8.073, 0.064, 4.196], [4.781, 1.971, 7.726], [3.345, 3.271, 2.278], [2.289, 7.187, 2.849], [5.509, 1.176, 2.833], [5.287, 0.161, 9.985], [4.306, 6.909, 5.713], [2.564, 4.487, 7.848], [9.042, 7.676, 2.401], [10.369, 2.964, 8.395], [8.414, 7.509, 5.806], [4.097, 7.466, 9.367], [7.479, 10.007, 7.764], [7.135, 6.21, 0.85], [2.066, 1.649, 10.381], [1.506, 2.751, 5.318], [8.525, 3.053, 4.132], [5.404, 4.88, 3.504], [10.121, 6.389, 8.74], [5.444, 4.144, 9.736], [5.453, 9.57, 5.1], [10.276, 4.584, 1.426], [0.914, 5.891, 5.68], [2.435, 5.381, 0.455], [6.787, 6.457, 8.129], [10.371, 0.309, 5.997], [6.827, 4.16, 6.17], [8.007, 2.796, 10.098], [8.05, 10.15, 0.929]]}}, "structure_relaxed_by_dft": {"cubic_cell_side_angstrom": 10.404, "positions_angstrom": {"Ge": [[2.953, 9.792, 7.157], [0.945, 9.586, 1.322], [0.289, 9.864, 8.995]], "O": [[5.155, 5.284, 5.371], [1.803, 3.333, 1.111], [9.385, 1.367, 4.723], [0.683, 5.73, 10.21], [3.152, 8.647, 8.448], [5.047, 7.087, 7.694], [1.117, 7.022, 4.306], [6.094, 6.024, 2.291], [7.561, 8.26, 7.474], [3.151, 6.977, 0.996], [5.964, 7.886, 5.275], [8.46, 3.474, 5.958], [1.452, 0.487, 4.903], [9.213, 9.354, 5.373], [7.506, 6.031, 6.411], [5.611, 0.237, 8.062], [2.331, 2.472, 3.672], [9.31, 10.346, 7.799], [7.071, 4.231, 4.169], [0.542, 4.802, 7.712], [3.707, 1.215, 9.627], [3.743, 8.925, 5.871], [7.664, 8.029, 1.21], [7.3, 9.991, 9.631], [0.228, 8.06, 8.879], [3.68, 1.344, 1.85], [5.807, 2.627, 6.408], [1.881, 3.223, 9.064], [4.883, 8.888, 10.315], [9.972, 6.881, 6.604], [8.863, 9.687, 2.677], [4.087, 4.236, 0.574], [1.802, 9.878, 10.189], [2.619, 6.132, 6.459], [9.762, 9.735, 0.232], [3.71, 7.18, 3.98], [6.374, 9.828, 3.511], [1.14, 0.869, 1.856], [6.924, 0.011, 5.895], [9.561, 3.554, 2.727], [1.35, 5.568, 2.134], [0.401, 2.088, 6.756], [8.958, 5.918, 1.622], [7.088, 4.295, 0.416], [1.201, 9.893, 7.308], [7.28, 1.698, 3.54], [9.71, 3.672, 10.235], [8.414, 1.521, 0.891], [3.57, 4.806, 3.163], [0.562, 4.283, 4.951], [3.431, 1.046, 6.918], [8.542, 7.163, 4.054], [5.778, 6.288, 9.907], [8.366, 6.364, 9.273], [4.233, 3.711, 8.322], [6.13, 0.48, 1.241], [2.369, 9.184, 2.607], [5.235, 3.056, 2.82], [8.617, 2.438, 8.427], [2.767, 3.531, 6.267], [4.264, 0.488, 4.118], [3.015, 5.889, 9.099], [6.546, 4.635, 8.086], [0.419, 7.978, 1.875], [6.071, 2.386, 9.513], [0.547, 1.312, 9.319]], "Ti": [[2.514, 0.557, 3.315], [8.075, 0.054, 4.202], [4.801, 1.986, 7.713], [3.345, 3.26, 2.281], [2.279, 7.226, 2.841], [5.495, 1.171, 2.821], [5.296, 0.152, 9.987], [4.312, 6.918, 5.703], [2.575, 4.497, 7.863], [9.056, 7.663, 2.399], [10.387, 2.968, 8.417], [8.451, 7.518, 5.818], [4.113, 7.473, 9.357], [7.48, 10.022, 7.772], [7.151, 6.212, 0.856], [2.083, 1.657, 10.386], [1.507, 2.785, 5.327], [8.511, 3.037, 4.127], [5.4, 4.872, 3.511], [10.144, 6.389, 8.775], [5.459, 4.151, 9.737], [5.453, 9.582, 5.1], [10.32, 4.56, 1.433], [0.934, 5.933, 5.691], [2.456, 5.398, 0.476], [6.804, 6.473, 8.138], [10.368, 0.322, 6.009], [6.842, 4.189, 6.165], [8.017, 2.792, 10.106], [8.056, 10.16, 0.933]]}}, "run_times": ["melt and quench on the learned potential PET-MAD-S 1.6 (with VASP's single points, to correct its pressure), 6 runs (99 atoms): 4,262 to 7,811 s each on 4 vCPUs (AMD EPYC, Intel Xeon).", "r²SCAN+rVV10 relaxation in VASP, 6 runs (99 atoms): 812 to 11,226 s each on 16 vCPUs (AMD EPYC, Intel Xeon).", "r²SCAN response to a field in VASP, 4 runs (99 atoms): 1,105 to 2,639 s each on 16 vCPUs (AMD EPYC, Intel Xeon).", "r²SCAN+rVV10 force constants in VASP, 4 runs (99 atoms): 1,087 to 4,102 s each on 16 vCPUs (AMD EPYC, Intel Xeon).", "r²SCAN+rVV10 elastic constants in VASP, 6 runs (99 atoms): 2,260 to 7,213 s each on 16 vCPUs (AMD EPYC).", "HSE06 levels in VASP, 4 runs (99 atoms): 214 to 379 s each on 16 vCPUs (AMD EPYC).", "r²SCAN optical spectrum in VASP, 4 runs (99 atoms): 500 to 1,269 s each on 16 vCPUs (AMD EPYC)."]}